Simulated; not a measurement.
{"material": "amorphous SiO₂/largely crystalline HfO₂ with an oxide layer of 50% In and 50% Nb", "family": "dipole layers between amorphous silica and largely crystalline hafnia", "design": {"dopant": "Nb", "codopant": "In", "share": 50}, "added_cations_1e14_per_cm2": {"In": 3.63, "Nb": 3.63}, "method": "Learned potentials made this structure. NEP89 quenched the two films, and PET-MAD relaxed them, and then, with every mass set to 25 u, melted the middle of the stack at 5000 K, held it at 3200 K for 4.5 ps, cooled it to 1400 K in 9 ps and then to 100 K, and relaxed it. r²SCAN at 500 eV (PAW, Γ point, dipole correction) then relaxed it for up to 12 steps, towards 0.12 eV/Å. Atoms tagged 0 stayed where the potentials put them, and those tagged 2 moved as one body. The undoped stacks' and crystalline oxides' values were calculated beforehand in the DFT code, with the same PAW files. A threshold shift is the vacuum step of a blank, which is the same stack with a layer of HfO₂, less this stack's.", "check_against_measurements": "This method missed its check: for six elements, differences between mean shifts were 0.32 V off, where 0.25 was allowed and predicting no change gives 0.44. That supports a large change's direction, and not its size. The other quantities are unchecked. No measured shift was compared for In. No measured shift was compared for Nb.", "limits": "There is no silicon channel, gate metal or fixed charge, and the layer was put at the interface by hand. The potentials have no explicit long-range electrostatics. PET-MAD's energies favour large dipoles more than r²SCAN's do, so it probably exaggerates differences between layers. The slab's free faces can set its gap. The melt's height is fixed by an assumed volume for each oxide, which the added thickness mostly repeats.", "note": "This is one small glass. Its step scatters from glass to glass by 0.6 to 1.2 V, depending on the layer, so only the mean of many is a prediction. A state's shares are as the DFT code divides it among the atoms, and another division would give other shares.", "zero_of_the_shifts": "The blank only adds HfO₂ to HfO₂, which should shift nothing, yet its vacuum step lies 0.26 ± 0.05 V from that of the stack with no layer, for an unknown cause. So the zero of these shifts is unsure by about that much, and those from the blank were mostly more negative than the measured ones. This layer's mean shift is negative from the blank and positive from the stack with no layer, so the calculation doesn't show which way it moves a threshold.", "threshold_shift_of_all_cells_V": {"mean": -0.036, "standard_error": 0.068, "cells": 126, "mean_from_the_stack_with_no_layer": 0.229}, "r2SCAN": {"vacuum_step_hafnia_less_silica_eV": -1.636, "slab_gap_eV": 3.17, "highest_filled_state_shares": {"Si": 0.02, "O": 0.95, "Hf": 0.02, "In": 0.0, "Nb": 0.01}, "lowest_empty_state_shares": {"Si": 0.02, "O": 0.46, "Hf": 0.04, "In": 0.33, "Nb": 0.14}, "threshold_shift_V": -0.506, "largest_force_left_eV_per_angstrom": 0.087, "dopants": {"In": {"effective_coordination_number": 4.33, "oxygen_bond_angstrom": 2.105, "share_of_its_oxygens_on_Si": 0.62, "share_of_its_oxygens_on_Hf": 0.25}, "Nb": {"effective_coordination_number": 5.02, "oxygen_bond_angstrom": 1.928, "share_of_its_oxygens_on_Si": 0.38, "share_of_its_oxygens_on_Hf": 0.52}}, "Si_O_Si_bridges": 38, "oxygens_on_one_Si": 20, "O_O_bonds": 0}, "structure_from_the_learned_potentials": {"cell_angstrom": [10.5, 10.5, 30.0], "elements": "Si Si O O O Si O Si Si O O Si O O Si O O O O O O Si O O Si Si Si Si O O O Si O O O O Si O Si O O O O O Si O O O Si O O Si O Si O O Si O O O Si O Si O O O O O Si O Si O Hf O Hf O O O O O O O O O Hf Hf Hf Hf O O O O O O O Hf Hf Hf O O O O O Hf Hf O O O O Hf O Hf O O O Hf O Hf Hf O Hf O O Hf O O O O Hf Hf Hf O Hf O O O O O Hf O Hf O O O O O O O In O O Nb O In O O O In Nb O O O O In Nb Nb O O", "tags": "110100111011100001001011010000100110001000000011011111000101111100111011111111111121212121222112112221222221222212122122121212212121112121111222111111111111111111111111", "positions_angstrom": [[7.179, 7.027, 17.358], [5.756, 7.573, 9.807], [6.332, 1.3, 5.484], [4.762, 6.367, 12.84], [5.314, 8.679, 8.692], [4.929, 1.329, 6.338], [4.665, 3.754, 12.4], [8.098, 5.133, 10.49], [3.023, 0.178, 11.26], [9.841, 3.925, 7.211], [6.689, 5.102, 11.305], [6.782, 0.435, 13.93], [10.325, 8.983, 16.794], [1.359, 10.039, 5.731], [8.41, 9.022, 7.678], [3.289, 8.158, 5.911], [5.456, 6.79, 6.708], [9.204, 4.433, 11.507], [3.045, 9.826, 7.924], [9.927, 9.384, 7.249], [4.498, 6.635, 10.221], [8.284, 3.799, 7.673], [0.899, 2.993, 12.006], [5.838, 9.65, 13.87], [10.483, 0.13, 6.376], [9.527, 0.16, 12.288], [7.74, 1.018, 6.259], [6.879, 6.454, 7.402], [4.402, 2.863, 6.418], [0.426, 1.409, 7.246], [8.19, 0.489, 13.15], [3.821, 6.833, 6.69], [3.861, 0.31, 5.648], [6.558, 4.832, 13.907], [9.481, 10.434, 20.483], [8.003, 7.577, 7.073], [0.567, 2.962, 7.638], [3.082, 6.84, 8.169], [0.572, 2.067, 10.652], [7.867, 2.301, 7.245], [8.279, 9.181, 9.27], [9.19, 0.723, 5.505], [6.716, 6.516, 9.021], [3.444, 5.372, 6.064], [4.472, 10.071, 8.697], [1.948, 3.514, 7.063], [9.721, 1.214, 11.016], [4.245, 0.1, 10.212], [2.856, 9.693, 6.294], [8.566, 7.198, 18.258], [0.762, 6.269, 12.653], [3.409, 5.79, 9.352], [0.259, 8.235, 9.904], [7.728, 4.876, 14.992], [8.104, 3.951, 9.265], [0.556, 2.949, 9.256], [3.469, 4.04, 7.013], [8.742, 6.677, 10.458], [7.447, 10.14, 7.04], [3.689, 2.51, 14.574], [5.66, 5.073, 12.582], [2.925, 9.11, 11.842], [1.005, 7.936, 17.053], [2.418, 8.684, 17.228], [3.98, 4.497, 8.518], [5.157, 0.792, 7.872], [2.174, 5.631, 10.341], [9.243, 9.136, 11.751], [4.52, 2.351, 13.176], [7.414, 4.981, 6.977], [9.208, 8.281, 10.351], [1.75, 0.898, 10.586], [7.732, 6.299, 20.252], [4.075, 10.034, 18.787], [7.588, 0.733, 20.474], [2.513, 3.852, 17.07], [1.769, 1.277, 15.953], [9.417, 5.186, 20.63], [5.973, 7.667, 20.838], [2.443, 10.411, 20.66], [6.139, 5.032, 20.758], [0.814, 10.185, 18.813], [2.412, 9.455, 24.507], [4.298, 4.62, 18.998], [2.409, 2.771, 22.982], [2.437, 3.769, 19.232], [5.909, 8.02, 22.987], [6.052, 3.604, 19.17], [4.16, 6.616, 22.501], [2.482, 5.337, 20.599], [9.411, 9.451, 24.512], [7.659, 9.138, 22.694], [2.409, 1.395, 24.454], [1.082, 3.879, 14.374], [3.75, 2.123, 18.719], [4.162, 0.106, 24.079], [9.428, 9.018, 18.823], [9.539, 3.627, 19.171], [2.41, 6.645, 24.457], [0.66, 9.138, 22.691], [0.663, 6.617, 22.5], [7.618, 2.028, 18.919], [0.66, 3.888, 22.689], [5.91, 2.772, 22.982], [7.661, 0.104, 24.08], [2.408, 4.203, 24.508], [7.658, 6.618, 22.501], [9.538, 2.477, 20.822], [4.159, 1.367, 22.498], [7.66, 5.355, 24.08], [0.662, 1.366, 22.496], [9.41, 2.771, 22.981], [0.673, 4.802, 18.901], [5.911, 4.2, 24.511], [5.814, 2.395, 20.773], [4.16, 5.355, 24.082], [7.661, 1.367, 22.497], [5.693, 8.754, 19.023], [0.661, 5.354, 24.079], [9.41, 6.642, 24.454], [0.691, 1.021, 20.491], [4.16, 3.889, 22.694], [0.983, 6.564, 16.21], [9.41, 8.021, 22.986], [0.846, 2.207, 18.843], [4.163, 9.141, 22.69], [9.41, 1.391, 24.45], [7.81, 3.4, 15.626], [2.411, 8.021, 22.984], [4.13, 1.028, 20.381], [0.661, 0.106, 24.078], [2.081, 7.92, 20.835], [4.439, 6.108, 20.436], [5.963, 1.711, 13.326], [5.909, 9.449, 24.516], [3.917, 7.57, 19.136], [9.411, 4.201, 24.509], [2.412, 2.52, 20.881], [0.29, 0.967, 17.255], [9.584, 2.687, 17.2], [0.622, 6.329, 20.389], [5.911, 1.389, 24.449], [7.661, 3.889, 22.692], [5.907, 6.64, 24.457], [7.423, 6.024, 16.112], [6.326, 8.298, 11.091], [6.248, 6.564, 18.652], [7.793, 4.566, 18.808], [1.644, 7.451, 11.112], [3.442, 1.236, 12.483], [7.559, 9.526, 19.274], [10.437, 4.695, 12.873], [8.879, 0.344, 17.406], [3.822, 2.198, 16.632], [9.149, 5.15, 14.207], [0.333, 0.324, 13.248], [5.86, 2.614, 17.231], [1.594, 1.807, 13.893], [7.72, 1.921, 16.838], [7.066, 0.766, 15.508], [0.782, 7.584, 18.701], [5.755, 10.357, 20.594], [6.436, 8.435, 17.111], [5.022, 8.326, 12.64], [1.988, 5.03, 15.688], [2.51, 8.932, 19.231], [3.452, 5.633, 15.081], [9.425, 7.742, 20.683]]}, "structure_after_r2SCAN": {"cell_angstrom": [10.5, 10.5, 30.0], "elements": "Si Si O O O Si O Si Si O O Si O O Si O O O O O O Si O O Si Si Si Si O O O Si O O O O Si O Si O O O O O Si O O O Si O O Si O Si O O Si O O O Si O Si O O O O O Si O Si O Hf O Hf O O O O O O O O O Hf Hf Hf Hf O O O O O O O Hf Hf Hf O O O O O Hf Hf O O O O Hf O Hf O O O Hf O Hf Hf O Hf O O Hf O O O O Hf Hf Hf O Hf O O O O O Hf O Hf O O O O O O O In O O Nb O In O O O In Nb O O O O In Nb Nb O O", "tags": "110100111011100001001011010000100110001000000011011111000101111100111011111111111121212121222112112221222221222212122122121212212121112121111222111111111111111111111111", "positions_angstrom": [[7.075, 6.699, 17.304], [5.744, 7.564, 9.801], [6.332, 1.3, 5.484], [4.734, 6.237, 12.848], [5.314, 8.679, 8.692], [4.929, 1.329, 6.338], [4.593, 3.641, 12.337], [8.067, 5.096, 10.5], [2.972, 0.103, 11.217], [9.841, 3.925, 7.211], [6.637, 5.029, 11.27], [6.7, 0.308, 13.826], [10.253, 8.655, 16.725], [1.359, 10.039, 5.731], [8.41, 9.022, 7.678], [3.289, 8.158, 5.911], [5.456, 6.79, 6.708], [9.165, 4.378, 11.503], [3.045, 9.826, 7.924], [9.927, 9.384, 7.249], [4.481, 6.632, 10.222], [8.284, 3.799, 7.673], [0.852, 2.9, 11.966], [5.706, 9.564, 13.764], [10.483, 0.13, 6.376], [9.452, 0.095, 12.218], [7.74, 1.018, 6.259], [6.879, 6.454, 7.402], [4.402, 2.863, 6.418], [0.426, 1.409, 7.246], [8.057, 0.412, 12.973], [3.821, 6.833, 6.69], [3.861, 0.31, 5.648], [6.522, 4.603, 13.832], [9.407, 10.074, 20.407], [8.003, 7.577, 7.073], [0.567, 2.962, 7.638], [3.082, 6.84, 8.169], [0.539, 1.999, 10.606], [7.867, 2.301, 7.245], [8.279, 9.181, 9.27], [9.19, 0.723, 5.505], [6.716, 6.516, 9.021], [3.444, 5.372, 6.064], [4.472, 10.071, 8.697], [1.948, 3.514, 7.063], [9.685, 1.137, 10.946], [4.229, 0.078, 10.211], [2.856, 9.693, 6.294], [8.461, 6.881, 18.208], [0.728, 6.145, 12.668], [3.396, 5.785, 9.349], [0.226, 8.15, 9.846], [7.675, 4.599, 14.934], [8.104, 3.951, 9.265], [0.556, 2.949, 9.256], [3.469, 4.04, 7.013], [8.706, 6.635, 10.47], [7.447, 10.14, 7.04], [3.607, 2.422, 14.548], [5.61, 4.94, 12.544], [2.855, 9.038, 11.778], [0.929, 7.605, 16.983], [2.348, 8.34, 17.175], [3.98, 4.497, 8.518], [5.157, 0.792, 7.872], [2.15, 5.588, 10.313], [9.25, 9.048, 11.732], [4.442, 2.261, 13.151], [7.414, 4.981, 6.977], [9.184, 8.225, 10.324], [1.707, 0.823, 10.533], [7.683, 5.942, 20.184], [4.004, 9.673, 18.729], [7.511, 0.383, 20.398], [2.508, 3.552, 17.034], [1.761, 0.973, 15.888], [9.356, 4.812, 20.558], [5.925, 7.297, 20.771], [2.372, 10.036, 20.595], [6.102, 4.664, 20.692], [0.754, 9.854, 18.739], [2.352, 9.06, 24.436], [4.254, 4.227, 18.967], [2.35, 2.376, 22.911], [2.373, 3.41, 19.171], [5.85, 7.625, 22.916], [6.025, 3.255, 19.116], [4.1, 6.222, 22.43], [2.423, 4.978, 20.526], [9.352, 9.057, 24.441], [7.6, 8.744, 22.624], [2.35, 1.0, 24.383], [1.046, 3.684, 14.343], [3.646, 1.736, 18.645], [4.102, -0.289, 24.008], [9.343, 8.696, 18.743], [9.483, 3.273, 19.098], [2.351, 6.251, 24.386], [0.601, 8.744, 22.621], [0.603, 6.223, 22.43], [7.598, 1.701, 18.854], [0.6, 3.494, 22.618], [5.85, 2.377, 22.911], [7.602, -0.29, 24.009], [2.348, 3.809, 24.437], [7.599, 6.224, 22.43], [9.486, 2.112, 20.755], [4.099, 0.973, 22.427], [7.601, 4.96, 24.01], [0.603, 0.972, 22.425], [9.351, 2.376, 22.91], [0.615, 4.458, 18.828], [5.852, 3.805, 24.44], [5.77, 2.011, 20.692], [4.1, 4.96, 24.012], [7.602, 0.972, 22.426], [5.613, 8.408, 18.976], [0.601, 4.96, 24.008], [9.351, 6.247, 24.384], [0.62, 0.662, 20.414], [4.101, 3.494, 22.623], [0.922, 6.235, 16.146], [9.351, 7.626, 22.915], [0.759, 1.866, 18.771], [4.104, 8.747, 22.619], [9.351, 0.996, 24.379], [7.717, 3.125, 15.573], [2.352, 7.627, 22.914], [4.059, 0.657, 20.309], [0.602, -0.289, 24.007], [1.993, 7.548, 20.764], [4.389, 5.733, 20.361], [5.88, 1.632, 13.353], [5.85, 9.054, 24.445], [3.844, 7.213, 19.091], [9.351, 3.807, 24.438], [2.347, 2.141, 20.812], [0.247, 0.629, 17.167], [9.546, 2.363, 17.085], [0.56, 5.965, 20.313], [5.852, 0.994, 24.378], [7.601, 3.494, 22.621], [5.848, 6.246, 24.386], [7.346, 5.73, 16.053], [6.312, 8.25, 11.104], [6.162, 6.199, 18.596], [7.748, 4.227, 18.713], [1.544, 7.359, 11.124], [3.367, 1.141, 12.463], [7.473, 9.228, 19.165], [10.413, 4.559, 12.86], [8.839, 0.031, 17.349], [3.768, 1.866, 16.567], [9.113, 4.899, 14.208], [0.198, 0.261, 13.247], [5.805, 2.25, 17.195], [1.553, 1.646, 13.865], [7.683, 1.626, 16.764], [7.09, 0.486, 15.408], [0.702, 7.244, 18.628], [5.684, 9.985, 20.543], [6.312, 8.095, 17.064], [4.915, 8.194, 12.577], [2.012, 4.75, 15.661], [2.432, 8.569, 19.172], [3.464, 5.395, 15.064], [9.355, 7.376, 20.618]]}, "run_times": ["melt and quench of 2 cells with the learned potential PET-MAD, 64 runs (168 atoms): 4,223 to 6,777 s each on 4 vCPUs (AMD EPYC).", "r²SCAN relaxation, 127 runs (168 atoms): 143 to 1,041 s each on 16 vCPUs (AMD EPYC, Intel Xeon).", "HSE06 single point, 4 runs (168 atoms): 606 to 761 s each on 16 vCPUs (AMD EPYC, Intel Xeon)."]}